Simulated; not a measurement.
{"formula": "SrRhF6", "space_group": "Fm-3m", "property": "relaxed structure and formation energy", "method": {"name": "r²SCAN", "program": "dft", "known_error": "On oxides and halides in our tests, it missed measured formation enthalpies by 0.07 eV per atom and volumes by 1% on average. Its competing phases and elements may have used any of our builds. Put on one zero, their energies agreed within 0.13 meV per atom in nine of ten, but about one magnetic run in fifty ended in another state."}, "notes": ["A learned potential took the relaxation's first steps, and DFT finished it. No distortion of lower symmetry was looked for, except any that an order of spins or orbitals brings, so the crystal may be unstable against one.", "The hull is built from a list of measured and predicted phases of these elements, in the same method. Most of those were relaxed by a learned potential and then loosely by DFT, which in a few left the potential's cell as it was.", "In our tests the cohesive energies of 22 transition metals missed by 0.4 eV per atom on average, and a compound carries its elements' errors in proportion.", "The formation energy is relative to fcc Sr (ferromagnetic in r²SCAN, unlike the real metal; the moments lower that metal by about 8 meV per Sr atom), fcc Rh and F₂ molecules.", "Its gap is called direct or indirect in the zone of the magnetic cell, which is twice as large as the crystal's primitive cell and folds its bands.", "The calculation leaves out spin–orbit coupling, which is strong on Rh, and can change or remove the moments, and with them the order and any gap.", "r²SCAN can choose the wrong magnetic order, or give one to a crystal that really has none."], "caution": "Some of these results are doubtful; see the notes after them.", "structure": {"cell": {"a": 8.626}, "sites": [["Sr", "4a", 0, 0, 0], ["Rh", "4b", 0.5, 0.5, 0.5], ["F", "24e", 0.2784, 0, 0]], "relaxed_in": "r²SCAN", "before_relaxation": {"source": "a calculated one from the Alexandria database", "space_group": "Fm-3m", "cell": {"a": 8.717}, "sites": [["Sr", "4a", 0, 0, 0], ["Rh", "4b", 0.5, 0.5, 0.5], ["F", "24e", 0.277, 0, 0]]}}, "values": {"formation_energy_eV_per_atom": -2.664, "energy_above_hull_meV_per_atom": 53, "cohesive_energy_eV_per_atom": 4.23, "band_gap_eV": 0.5, "gap_is_direct": true, "least_direct_gap_eV": 0.5, "density_g_per_cm3": 3.15, "volume_Å3_per_atom": 20.06, "magnetic_order": "antiferromagnetic", "kind_of_order_is_decided_in_this_method": true, "net_moment_μB_per_formula_unit": 0.0, "dimensions_of_bonding": 3, "is_polar": false, "nearest_neighbours_Å": {"Rh–F": 1.91, "Sr–F": 2.4}, "neighbours": {"Sr": "6 F at 2.40 Å [SrF₆ octahedron]", "Rh": "6 F at 1.91 Å [RhF₆ octahedron]", "F": "1 Rh at 1.91 Å and 1 Sr at 2.40 Å"}, "lowest_mixture_of_other_formulas": [{"formula": "Sr2RhF8", "space_group": "C2/m", "share_of_atoms": 0.458, "formation_energy_eV_per_atom": -3.113, "structure_is_from": "Alexandria"}, {"formula": "SrRhF7", "space_group": "P-1", "share_of_atoms": 0.375, "formation_energy_eV_per_atom": -2.486, "structure_is_from": "our own calculations"}, {"formula": "RhF3", "space_group": "R-3c", "share_of_atoms": 0.167, "formation_energy_eV_per_atom": -1.811, "structure_is_from": "the Materials Project"}], "energy_above_that_mixture_meV_per_atom": -3}, "notes_on_the_results": {"notes": ["Through its 6 F, Sr shares corners with 6 Rh. Through its 6 F, Rh shares corners with 6 Sr.", "The crystal lies 53 meV per atom above another structure of this formula, one built by analogy with a form of BaIrF₆, in space group R-3. That structure has a formation energy of −2.717 eV per atom and 12.7 Å³ per atom, and is listed with 8 atoms in its primitive cell. On its own mesh of k-points, that structure's gap is 0.5 eV in r²SCAN (a full calculation may find another magnetic order, and a gap that differs by about 1 eV).", "Another structure of this formula, one from the Materials Project in space group R-3m, lies 47 meV per atom below the crystal.", "A distortion to a lower symmetry shifts atoms by up to 0.04 Å, which is averaged out in the structure that is given. Before that averaging, Rh has 6 F (4 at 1.90 and 2 at 1.94 Å).", "Without a U, the gap in r²SCAN of a compound with moments on an open d shell can be several times too narrow."]}, "run_times": {"relaxation_and_ground_state": ["The learned potential PET-MAD, first guess at the structure, which DFT may not use (8 atoms): 12 s on 4 vCPUs (AMD EPYC).", "r²SCAN single point, 7 runs (8 atoms, spin-polarised): from 4 s (4×4×4 k-mesh) to 19 s (8×8×8 k-mesh) on 4 vCPUs (AMD EPYC), summing to 67 s.", "r²SCAN relaxation (8 atoms, 6×6×6 k-mesh, spin-polarised, 4 steps): 31 s on 4 vCPUs (AMD EPYC).", "r²SCAN single point, 11 runs: from 5 s (8 atoms, 6×6×6 k-mesh, light settings) to 17 s (16 atoms, 108 k-points, spin-polarised) on 4 vCPUs (AMD EPYC), summing to 2.1 min.", "r²SCAN single point, 3 runs (spin-polarised): from 9 s (16 atoms, 108 k-points) to 40 s (32 atoms, 72 k-points) on 16 vCPUs (AMD EPYC), summing to 78 s.", "r²SCAN relaxation (16 atoms, 64 k-points, spin-polarised, 5 steps): 12 s on 16 vCPUs (AMD EPYC).", "r²SCAN relaxation (8 atoms, 5×5×5 k-mesh, spin-polarised, 7 steps): 15 s on 4 vCPUs (AMD EPYC).", "r²SCAN single point with band energies, 2 runs (16 atoms, 108 k-points, spin-polarised): 15 s (bands at 46 k-points) and 23 s (bands at 101 k-points) on 16 vCPUs (AMD EPYC).", "Together these used 51 vCPU-minutes."]}}